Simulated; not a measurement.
{"formula": "ZnAl2O4", "space_group": "Fd-3m", "property": "the elastic constants, and the bulk, shear and Young's moduli", "method": {"name": "small strains, starting from the crystal as relaxed in RPBE", "program": "our DFT code", "run_in": "RPBE", "as_run": ["Our DFT code strained the relaxed crystal, in RPBE."], "in_general": "The cell is strained slightly along each independent direction, its atoms are relaxed, and the elastic constants are read from the stresses, in the ground state's own method and magnetic order. The moduli are Hill's means for a dense polycrystal at 0 K. They say how a perfect crystal gives at first, and nothing of when it yields or breaks. Our DFT code, VASP or ABINIT gives the forces and stresses, and our own scripts fit the constants to them. Outside our DFT code they also relax the atoms, and they correct VASP's stress for its cutoff."}, "notes": ["Our DFT code strained the relaxed crystal, in RPBE."], "structure": {"origin_choice": 2, "cell": {"a": 8.243}, "sites": [["Zn", "8a", 0.125, 0.125, 0.125], ["Al", "16d", 0.5, 0.5, 0.5], ["O", "32e", 0.2645, 0.2645, 0.2645]], "relaxed_in": "RPBE", "starting_structure": "a measured one from the Crystallography Open Database"}, "values": {"bulk_modulus_in_GPa": 176, "shear_modulus_in_GPa": 97, "Young's_modulus_in_GPa": 245}, "notes_on_the_results": {"notes": ["Elastic constants in GPa (atoms relaxed under strains of about 1%): C₁₁ = 257, C₁₂ = 135, C₄₄ = 132.", "A polycrystal, by Hill's mean: bulk modulus 176 GPa, shear modulus 96.6 GPa, Young's modulus 245 GPa, Poisson's ratio 0.27."]}, "run_times": {"this_calculation": ["Our DFT code, RPBE relaxation in a fixed cell for the elastic constants, 3 runs (14 atoms, 5×5×5 k-mesh): from 3 s (1 step) to 20 s (5 steps) on 4 vCPUs (AMD EPYC), summing to 41 s."]}}